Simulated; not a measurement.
{"formula": "ZrVGe", "space_group": "I4/mmm", "property": "phonon-limited electrical resistivity", "method": {"name": "An attempt at harmonic phonons and their coupling to the electrons by linear response in r²SCAN, without spin–orbit coupling, and then at the Boltzmann equation, whose result our own script scales to the converged plasma energy", "program": "dft", "known_error": "In our tests it gave 0.35 to 1.6 times the measured resistivities of 37 compounds, and typically 0.85 times."}, "caution": "Some of these results are doubtful; see the notes after them.", "structure": {"cell": {"a": 3.759, "c": 14.547}, "sites": [["Zr", "4e", 0, 0, 0.1763], ["V", "4c", 0, 0.5, 0], ["Ge", "4e", 0, 0, 0.3721]], "relaxed_in": "r²SCAN", "starting_structure": "a calculated one from the Materials Project"}, "values": {"resistivity_300K_microohm_cm": null}, "ground_state": {"method": "r²SCAN", "program": "dft", "energy_above_hull_meV_per_atom": 0, "magnetic_order": "antiferromagnetic"}, "notes_on_the_results": {"notes": ["No value is given. The ground state has moments, which a run in PBEsol didn't keep, and this calculation is of the crystal without them.", "The run's numbers follow all the same. They may be far off.", "The DFT code relaxed the crystal again in r²SCAN, where its volume is 1.4% smaller. Linear response gave its harmonic phonons and their coupling to the electrons, on a mesh that stands for a supercell 11 Å wide. The electrons' smearing of 0.4 eV, with which the phonons were calculated, can hide a weak charge-density wave. For the sums over the Fermi surface, the phonons and their coupling were interpolated onto a much denser mesh.", "By the Boltzmann equation, phonons give a perfect crystal 24.8 μΩ cm at 300 K, as the inverse of its mean conductivity. It is 21.0 in the plane of a and b, and 38.6 along c.", "Carriers, in r²SCAN: a plasma energy of 3.62 eV, 0.52 states per eV per atom at the Fermi level, and a root mean square speed of 0.40 × 10⁶ m/s. The plasma energy is a root mean square over directions. It is 3.95 in the plane of a and b, and 2.83 along c.", "Scattering: λ = 0.34, and λ_tr = 0.34 with each collision counted by how much it turns the current. Half of λ_tr comes from phonons under 23.4 meV. The lifetime, by Drude's formula, is 15.1 fs.", "In μΩ cm, the resistivity is 1207 λ_tr over the square of the plasma energy in eV, times 0.93 for how fully 300 K excites the phonons, and times 0.86 for the rest: the current favours the states that scatter least, and the bands change within kT of the Fermi level. With only the temperature and the phonons' excitation changed, as in Ziman's formula, it rises by 0.384% per K at 300 K, and falls to 2.86 μΩ cm at 77 K, where that formula errs high. Half of the resistivity at 77 K comes from phonons under 17.9 meV.", "The mean free path, weighted by the current, is 7.38 nm. A square wire 8 nm wide along a, the best of three directions at right angles, would have 42.2 μΩ cm, if its walls scatter every electron diffusely. Wires in other directions may differ: in our two tests on cubic metals, they gave up to 7% more in NiAl, and about twice as much in ReO₃.", "By Drude's formula, the resistivity is scaled from the plasma energy on the Fermi surface's mesh to the converged one. The mean free path isn't scaled, and its change with the mesh isn't given. With an eighth of the points on the mesh for the Fermi surface, the resistivity comes out within 1%, and the wire's differs by under 1%. The density of states on the mesh for the Fermi surface is 8% above the converged one, so λ is probably about as much too high. The figure that is given for the states at the Fermi level is the converged one, and not the mesh's. There were 2 runs, in which the phonons' mesh, the k-points and the Fermi surface's mesh stood for supercells of the following widths. At 11, 34 and 82 Å, the Fermi surface wasn't well resolved, and λ was 0.34. The run at 11, 34 and 112 Å gave this result. The phonons' own mesh wasn't refined. The phonons were calculated directly at none of the wavevectors that would double the primitive cell, so an instability there could be missed.", "The remaining notes are on the crystal's structure and ground state.", "Only some starts reach its moments, and DFT often gives such a metal moments that the real one lacks, so this one's may not be real."]}, "run_times": {"this_property": ["r²SCAN single point, 2 runs (6 atoms): 5 s (100 k-points) and 9 s (1,125 k-points) on 4 vCPUs (AMD EPYC).", "r²SCAN relaxation (6 atoms, 400 k-points, 6 steps): 12 s on 4 vCPUs (AMD EPYC).", "r²SCAN DFPT electron–phonon coupling with its ground state, Boltzmann resistivity and Eliashberg equations, 2 runs (6 atoms, 9×9×9 k-mesh, 3×3×3 q-mesh): 22 min (22×22×22 fine k- and q-mesh) and 24 min (30×30×30 fine k- and q-mesh) on 60 vCPUs (Intel Xeon).", "Together these used 46 vCPU-hours."]}}